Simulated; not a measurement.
{"formula": "BaSr2Y6O12", "space_group": "P-6", "property": "piezoelectric response", "method": {"name": "r²SCAN, from the Berry phases and stresses of strained cells, the Born charges and the vibrations at Γ, at 0 K", "program": "dft", "known_error": "In our tests of r²SCAN on three crystals like wurtzite, d₃₃ was 2 to 20% from the measured one, and a soft crystal's coefficients, or those whose electrons' and atoms' parts largely cancel, can be much further off."}, "notes": ["The coefficients are the independent ones of one domain, in Voigt's notation, with x along a and y in the plane of a and b. e is for a held strain, and d for a free crystal. Both change sign in the inverted crystal.", "The remaining notes are on the crystal's structure and ground state.", "The gap in r²SCAN is typically 20 to 30% too narrow, by our tests."], "values": {"largest_longitudinal_e_C_per_m2": 0.22, "largest_longitudinal_d_pC_per_N": 1.9, "largest_shear_d_pC_per_N": 3.8, "size_of_hydrostatic_d_pC_per_N": 0.0, "largest_longitudinal_g_mV_m_per_N": 9.0, "largest_thickness_coupling_k2_percent": 0.1, "largest_shear_thickness_coupling_k2_percent": 0.4, "largest_clamped_film_e31f_C_per_m2": 0.31, "largest_harvesting_figure_GPa": 0.45, "e_C_per_m2": {"e11": -0.12, "e22": 0.19}, "d_pC_per_N": {"d11": -1.0, "d22": 1.6}, "elastic_constants_GPa": {"C11": 189, "C12": 71.2, "C13": 81.1, "C33": 279, "C44": 64.7}}, "structure": {"cell": {"a": 10.29, "c": 3.437}, "sites": [["Ba", "1a", 0, 0, 0], ["Sr", "1c", "1/3", "2/3", 0], ["Sr", "1f", "2/3", "1/3", 0.5], ["Y", "3j", 0.3481, 0.0016, 0], ["Y", "3k", 0.0022, 0.6552, 0.5], ["O", "3j", 0.1153, 0.806, 0], ["O", "3j", 0.5219, 0.3932, 0], ["O", "3k", 0.1232, 0.5197, 0.5], ["O", "3k", 0.2798, 0.1011, 0.5]], "relaxed_in": "r²SCAN", "starting_structure": "a calculated one from the Materials Project"}, "ground_state": {"method": "r²SCAN", "program": "dft", "energy_above_hull_meV_per_atom": 16, "magnetic_order": "none"}, "notes_on_the_results": {"notes": ["The longitudinal e is largest in size along (x, y, z) = (0.19, 0.98, 0.00), at +0.22 C/m². Of that, +0.01 comes from the electrons with the atoms held, and +0.21 from the atoms' shifts, to which the vibration at 94 cm⁻¹ (42% O, 24% Ba, 21% Y and 12% Sr, by kinetic energy) gives +0.20.", "A plate's most nearly longitudinal thickness vibration has a coupling k² of up to 0.1%, with the plate's normal along (x, y, z) = (0.19, 0.98, 0.00). Along it, the static permittivity with the cell held is 23.4, and the stiffness against stretching is 189 GPa. A shear thickness vibration's k² is up to 0.4%, with the normal along (x, y, z) = (0.66, 0.75, 0.00). Its motion is along (x, y, z) = (0.75, −0.66, 0.00), with an e of 0.22 C/m² in size and a stiffness at zero field of 59.1 GPa. The static permittivity along that normal is 23.4.", "In a film that its substrate holds in the plane, the transverse coefficient e₃₁,f, which is the charge on its faces for a stretch in the plane, is up to 0.31 C/m² in size, with the film's normal along (x, y, z) = (0.19, 0.98, 0.00). With that normal, e₃₁,f is −0.31 C/m² for a stretch along (x, y, z) = (0.98, −0.19, 0.00), against −0.10 for one across that. Of the −0.31, −0.02 comes from the electrons with the atoms held, and −0.29 from the atoms' shifts, to which the vibration at 94 cm⁻¹ (42% O, 24% Ba, 21% Y and 12% Sr, by kinetic energy) gives −0.28. The harvesting figure e₃₁,f²/ε is up to 0.45 GPa, with the normal along (x, y, z) = (0.19, 0.98, 0.00), where the film's relative permittivity is 23.5.", "In size, the largest longitudinal d is 1.9 pC/N, along (x, y, z) = (0.19, 0.98, 0.00). The largest voltage coefficient g of a plate with electrodes on its faces, which is d over the free crystal's permittivity, both along its normal, is 9.0 mV m/N, along (x, y, z) = (0.19, 0.98, 0.00). The largest shear coefficient of any cut is 3.8 pC/N in size, with the field along (x, y, z) = (0.66, 0.75, 0.00), and the shear in a plane that contains the field. The crystal isn't polar, so an equal pressure on all sides gives no polarisation."]}, "run_times": {"this_property": ["r²SCAN DFPT Γ-point phonons, permittivity and Born charges with their ground state (21 atoms, 63 k-points, further k-points of its own for the field's response): 71 s on 16 vCPUs (AMD EPYC).", "r²SCAN single point with Berry-phase polarisation, 3 runs (21 atoms, 63 k-points): 21 to 22 s each on 4 vCPUs (AMD EPYC), summing to 64 s.", "r²SCAN single point with Berry-phase polarisation, 2 runs (21 atoms, 63 k-points): 12 to 19 s each on 16 vCPUs (AMD EPYC).", "Together these used 31 vCPU-minutes."]}}